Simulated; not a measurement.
{"material": "amorphous In₂Si₂O₇ on monolayer WSe₂", "family": "amorphous insulators on monolayer channels", "design": {"channel": "WSe2", "host": "Si", "guest": "In", "share": 0.5, "nitrogen": 0}, "what": "one periodic stack of amorphous In₂Si₂O₇ and monolayer WSe₂, with two interfaces", "formula": "In26W12H8O95Se24Si26", "method": "A stack is periodic, with one perfect trigonal prismatic sheet of 12 formula units between the two faces of a film of the insulator. The film was melted and quenched alone by the learned potential PET-MAD, with every mass set to 25 u, and four hydrogens on each face, which extra anions balance (two H₂O in an oxide). Restraints kept it within 21 Å, the anions apart, and each hydrogen on an anion near its face. That potential, with D3's dispersion, laid the sheet on the film and set the stack's height. Then r²SCAN+rVV10 relaxed its atoms for up to about eight steps at Γ, and r²SCAN at one other k-point lined up the sheet and the film's middle by the potentials at their atoms. The insulator's edges are medians over 6 cells of the glass alone, which PET-MAD quenched and r²SCAN relaxed. They are from PBE0 with 1/ε∞ of exact exchange, in one snapshot of PET-MAD's zero-point and 300 K vibrations. The sheet is cut from the 2H crystal, as r²SCAN+rVV10 relaxes that. Its edges are the free sheet's in HSE06, each moved as spin–orbit coupling moves r²SCAN's. The code is our DFT code, but for the crystal, the spin–orbit shifts and the glass's ε∞, which are VASP's.", "check_against_measurements": {"summary": "This method failed its check, against 20 barriers for holes by photoemission on MoS₂ and WS₂ of one or more layers. A change of insulator was 1.31 eV off (root mean square), where 0.5 was allowed and predicting no change gives 1.28. The values were 1.0 eV off, and the worst, one each of TiO₂ and ZnO, 2.5 eV. Three changes of channel on silica were 0.95 eV off, against 0.57. Six conduction edges by internal photoemission were from 0.4 eV too low to 1.4 eV too high. These figures are from before hydrogen was tethered to the anions in the melt. The channel's gap, which the barrier for electrons subtracts, is unchecked, as are the density, the permittivity and the bonds.", "properties": {}}, "caveats": ["The barriers rest on the dipoles of the film's faces, which the potential and the assumed amount of hydrogen set, and the standard errors leave that out. The potential feels no long-range field, and nothing keeps a film unpolarised. So a stack's barriers are for the film's middle, between faces whose own can differ by 2 eV. An insulator that is grown on a sheet may meet it quite differently, and its screening of the sheet's gap isn't included.", "A stack has a gap if r²SCAN gives it over 0.3 eV at its one k-point. The others are averaged in, and the mean is unsound if they are the majority.", "By our own rule, a cell is partly crystallised if its cations' strongest Bragg peak is over half a perfect crystal's. Glassy ones have 0.15 to 0.4 of it, and some lie between.", "The hybrid's gaps of these glasses can miss those of real films by about 2 eV either way. Silica's is 9.9 eV against a measured 8.9 (Afanas'ev and Stesmans, 2000).", "The quick quench leaves defects in some films, such as molecules of water, or silicon with under four anions."], "against_photoemission": "This very pair wasn't compared. In the check's SiO₂ on multilayer WSe₂, the insulator's conduction edge over the channel's valence edge is 0.41 eV below one group's measured value. This design may miss by another amount.", "this_stack": {"electron_barrier_ev": 0.155, "hole_barrier_ev": 3.282, "r2scan_gap_at_one_k_point_ev": 1.879}, "mean_of_all_stacks": {"electron_barrier_ev": -0.42, "hole_barrier_ev": 3.853, "percent_with_a_gap": 93.75}, "partly_crystallised": false, "strongest_bragg_peak_of_the_cations": 0.204, "closest_pair_across_without_hydrogen": {"atoms": "Se–O", "angstrom": 3.0}, "hydrogens_on_no_anion": 0, "oxygens_with_two_or_more_hydrogens": 1, "silicons_with_under_four_anions": 0, "quench_ps": 15.0, "structure_from_learned_potential": {"lattice_angstrom": [[11.424, 0.0, 0.0], [-5.712, 9.894, 0.0], [0.0, 0.0, 27.673]], "sites_fractional": [["W", 0.1303, 0.6282, 0.0674], ["Se", 0.7978, 0.2945, 0.0074], ["Se", 0.7927, 0.2917, 0.1269], ["W", 0.2967, 0.9613, 0.0664], ["Se", 0.9639, 0.6273, 0.0072], ["Se", 0.9634, 0.6291, 0.1268], ["W", 0.1303, 0.1279, 0.0675], ["Se", 0.7958, 0.7938, 0.0071], ["Se", 0.7981, 0.7953, 0.1275], ["W", 0.2964, 0.4598, 0.0686], ["Se", 0.9642, 0.129, 0.0077], ["Se", 0.9637, 0.1266, 0.128], ["W", 0.4642, 0.7942, 0.0672], ["Se", 0.129, 0.4591, 0.0089], ["Se", 0.1301, 0.4619, 0.1281], ["W", 0.4633, 0.2943, 0.0673], ["Se", 0.13, 0.962, 0.0067], ["Se", 0.1308, 0.9607, 0.1269], ["W", 0.6307, 0.6278, 0.0679], ["Se", 0.2968, 0.2953, 0.0076], ["Se", 0.2973, 0.2932, 0.1281], ["W", 0.7976, 0.9613, 0.0673], ["Se", 0.462, 0.6246, 0.009], ["Se", 0.4642, 0.6285, 0.1281], ["W", 0.6291, 0.1263, 0.0667], ["Se", 0.2972, 0.7933, 0.007], ["Se", 0.2983, 0.7964, 0.1265], ["W", 0.7966, 0.4612, 0.0675], ["Se", 0.4638, 0.1284, 0.0065], ["Se", 0.4625, 0.1266, 0.1265], ["W", 0.9638, 0.7951, 0.0668], ["Se", 0.6306, 0.4616, 0.0075], ["Se", 0.6298, 0.4604, 0.1276], ["W", 0.9627, 0.293, 0.0684], ["Se", 0.6307, 0.9599, 0.0068], ["Se", 0.6305, 0.9611, 0.1272], ["O", 0.8789, 0.0039, 0.9032], ["O", 0.0894, 0.4701, 0.7447], ["O", 0.8566, 0.6151, 0.775], ["In", 0.2317, 0.7915, 0.4203], ["O", 0.691, 0.8418, 0.2479], ["In", 0.7139, 0.7355, 0.3009], ["O", 0.1658, 0.2956, 0.8672], ["O", 0.3981, 0.5241, 0.8539], ["O", 0.8913, 0.5151, 0.4779], ["O", 0.9047, 0.9739, 0.7945], ["Si", 0.475, 0.8249, 0.7949], ["O", 0.6948, 0.8734, 0.7279], ["O", 0.8961, 0.8158, 0.3443], ["O", 0.6535, 0.9964, 0.5011], ["In", 0.559, 0.3948, 0.2929], ["O", 0.4777, 0.9603, 0.7814], ["O", 0.5676, 0.5354, 0.3396], ["Si", 0.3045, 0.3688, 0.8349], ["O", 0.101, 0.806, 0.7389], ["O", 0.7469, 0.3479, 0.6277], ["O", 0.1445, 0.5801, 0.4093], ["In", 0.4853, 0.8106, 0.3676], ["In", 0.2917, 0.5167, 0.7358], ["Si", 0.8306, 0.2775, 0.6071], ["Si", 0.9971, 0.6651, 0.6225], ["In", 0.8269, 0.8759, 0.4064], ["O", 0.3384, 0.2874, 0.639], ["O", 0.1311, 0.9978, 0.841], ["Si", 0.7815, 0.4259, 0.6792], ["O", 0.049, 0.789, 0.4087], ["In", 0.7052, 0.6615, 0.5933], ["O", 0.6281, 0.6236, 0.5236], ["O", 0.569, 0.1006, 0.6784], ["In", 0.8107, 0.1853, 0.5123], ["O", 0.4298, 0.8485, 0.4336], ["O", 0.8794, 0.6498, 0.5856], ["O", 0.807, 0.7311, 0.4572], ["O", 0.5447, 0.7299, 0.9111], ["In", 0.6025, 0.9142, 0.573], ["O", 0.4226, 0.7945, 0.2942], ["O", 0.682, 0.2574, 0.488], ["O", 0.8197, 0.1421, 0.2642], ["Si", 0.3838, 0.4448, 0.6461], ["In", 0.1705, 0.477, 0.3548], ["O", 0.4112, 0.4075, 0.4917], ["O", 0.5466, 0.2571, 0.7822], ["O", 0.416, 0.7107, 0.7542], ["O", 0.2075, 0.5372, 0.5319], ["Si", 0.4036, 0.6508, 0.8821], ["O", 0.5751, 0.1079, 0.2382], ["O", 0.9525, 0.3114, 0.6454], ["O", 0.7256, 0.8493, 0.606], ["O", 0.2207, 0.3392, 0.5709], ["Si", 0.8348, 0.4264, 0.3508], ["O", 0.3922, 0.7559, 0.8452], ["In", 0.0248, 0.1035, 0.8546], ["Si", 0.6192, 0.5689, 0.7105], ["Si", 0.7292, 0.5915, 0.8081], ["O", 0.2642, 0.4823, 0.6568], ["In", 0.396, 0.5381, 0.5363], ["O", 0.9251, 0.0528, 0.4401], ["O", 0.1093, 0.6324, 0.5997], ["O", 0.775, 0.3515, 0.4018], ["O", 0.1499, 0.7168, 0.4918], ["O", 0.6278, 0.5968, 0.7677], ["Si", 0.4695, 0.0677, 0.3576], ["Si", 0.9777, 0.7334, 0.3556], ["O", 0.5859, 0.0307, 0.3423], ["O", 0.8841, 0.96, 0.6742], ["O", 0.0661, 0.1934, 0.7107], ["In", 0.5197, 0.0471, 0.4675], ["In", 0.723, 0.836, 0.8777], ["In", 0.6101, 0.1418, 0.7498], ["O", 0.2725, 0.367, 0.7792], ["O", 0.4459, 0.7383, 0.5456], ["O", 0.0749, 0.6955, 0.8261], ["O", 0.792, 0.1204, 0.7654], ["O", 0.5624, 0.6193, 0.4292], ["O", 0.3872, 0.2882, 0.8456], ["O", 0.9573, 0.4105, 0.33], ["O", 0.8009, 0.3447, 0.7236], ["O", 0.652, 0.4619, 0.8422], ["O", 0.0744, 0.7394, 0.3138], ["In", 0.0242, 0.6, 0.7558], ["O", 0.1821, 0.3956, 0.2907], ["Si", 0.1723, 0.8938, 0.6898], ["O", 0.4543, 0.1591, 0.3133], ["O", 0.3087, 0.9906, 0.241], ["Si", 0.0205, 0.2107, 0.4299], ["O", 0.3227, 0.9241, 0.3572], ["In", 0.9917, 0.2495, 0.2997], ["O", 0.8582, 0.5765, 0.3599], ["O", 0.6698, 0.4683, 0.6911], ["Si", 0.4443, 0.1267, 0.2534], ["O", 0.1685, 0.2794, 0.454], ["O", 0.2725, 0.5902, 0.9181], ["In", 0.9981, 0.8275, 0.8013], ["O", 0.6925, 0.6992, 0.6744], ["In", 0.6217, 0.9606, 0.2739], ["O", 0.1494, 0.0223, 0.696], ["O", 0.3424, 0.9744, 0.5093], ["O", 0.9239, 0.3546, 0.5588], ["O", 0.0887, 0.9324, 0.5086], ["O", 0.6988, 0.5776, 0.2554], ["O", 0.4906, 0.5369, 0.6048], ["O", 0.3822, 0.3617, 0.3995], ["In", 0.0696, 0.5007, 0.4785], ["O", 0.0813, 0.8174, 0.6426], ["O", 0.6764, 0.838, 0.3584], ["O", 0.0841, 0.1126, 0.6194], ["Si", 0.6553, 0.5986, 0.4689], ["O", 0.3804, 0.5888, 0.3703], ["Si", 0.5343, 0.3017, 0.8351], ["Si", 0.3181, 0.2968, 0.4535], ["O", 0.743, 0.1248, 0.5885], ["Si", 0.7485, 0.3936, 0.4553], ["In", 0.2622, 0.8286, 0.286], ["O", 0.654, 0.4615, 0.4542], ["O", 0.3191, 0.9032, 0.6845], ["Si", 0.2281, 0.2137, 0.5951], ["O", 0.8016, 0.7277, 0.842], ["O", 0.7199, 0.361, 0.3074], ["In", 0.7637, 0.2831, 0.2458], ["Si", 0.4691, 0.9525, 0.6579], ["O", 0.4984, 0.1411, 0.4081], ["In", 0.2827, 0.7695, 0.5514], ["In", 0.12, 0.4416, 0.5985], ["O", 0.478, 0.2741, 0.2336], ["O", 0.6428, 0.8816, 0.8135], ["In", 0.9475, 0.2754, 0.7205], ["O", 0.4582, 0.493, 0.6993], ["Si", 0.0434, 0.0716, 0.6759], ["O", 0.0422, 0.2522, 0.3736], ["In", 0.9794, 0.7374, 0.4858], ["Si", 0.47, 0.5209, 0.3853], ["O", 0.9298, 0.5673, 0.672], ["O", 0.5686, 0.878, 0.6576], ["Si", 0.246, 0.044, 0.5106], ["O", 0.5589, 0.2137, 0.8763], ["O", 0.9355, 0.4471, 0.223], ["O", 0.4291, 0.9299, 0.6002], ["O", 0.2971, 0.1481, 0.4642], ["O", 0.9558, 0.2902, 0.4599], ["Si", 0.7676, 0.967, 0.7729], ["O", 0.1597, 0.6774, 0.2274], ["Si", 0.7155, 0.8621, 0.6685], ["O", 0.2767, 0.1358, 0.5592], ["H", 0.0748, 0.5935, 0.2366], ["H", 0.9798, 0.4201, 0.1994], ["H", 0.1304, 0.7172, 0.2028], ["H", 0.6753, 0.5922, 0.2233], ["H", 0.5285, 0.2166, 0.9085], ["H", 0.2075, 0.4973, 0.9108], ["H", 0.1688, 0.7375, 0.8355], ["H", 0.222, 0.0531, 0.8288]]}, "structure_after_r2scan": {"lattice_angstrom": [[11.424, 0.0, 0.0], [-5.712, 9.894, 0.0], [0.0, 0.0, 27.673]], "sites_fractional": [["W", 0.1104, 0.618, 0.0697], ["Se", 0.7767, 0.2837, 0.0107], ["Se", 0.7718, 0.2816, 0.1306], ["W", 0.2761, 0.9509, 0.0689], ["Se", 0.9428, 0.6168, 0.0095], ["Se", 0.9441, 0.619, 0.1302], ["W", 0.1099, 0.1176, 0.0702], ["Se", 0.7761, 0.7846, 0.0095], ["Se", 0.7778, 0.7847, 0.1307], ["W", 0.2778, 0.4503, 0.0706], ["Se", 0.9434, 0.1189, 0.0102], ["Se", 0.9437, 0.1162, 0.1314], ["W", 0.4442, 0.7835, 0.0698], ["Se", 0.1087, 0.4483, 0.0106], ["Se", 0.1126, 0.4527, 0.13], ["W", 0.4435, 0.2843, 0.07], ["Se", 0.109, 0.9516, 0.009], ["Se", 0.1105, 0.9503, 0.1301], ["W", 0.6105, 0.618, 0.0704], ["Se", 0.2765, 0.2842, 0.0096], ["Se", 0.2774, 0.2833, 0.1309], ["W", 0.7771, 0.9512, 0.0704], ["Se", 0.4434, 0.6155, 0.0105], ["Se", 0.4441, 0.6179, 0.1311], ["W", 0.6079, 0.115, 0.0701], ["Se", 0.2774, 0.7836, 0.009], ["Se", 0.2783, 0.7865, 0.1292], ["W", 0.7763, 0.4515, 0.0704], ["Se", 0.4439, 0.1182, 0.0091], ["Se", 0.4408, 0.1159, 0.1296], ["W", 0.9433, 0.7845, 0.0696], ["Se", 0.6107, 0.4516, 0.0097], ["Se", 0.6093, 0.4508, 0.1306], ["W", 0.9429, 0.2831, 0.0713], ["Se", 0.6105, 0.9502, 0.0094], ["Se", 0.6096, 0.9494, 0.1307], ["O", 0.8852, 0.0084, 0.9017], ["O", 0.0978, 0.476, 0.7434], ["O", 0.8668, 0.6151, 0.7758], ["In", 0.2317, 0.7944, 0.4208], ["O", 0.6886, 0.8395, 0.2483], ["In", 0.7145, 0.7343, 0.3007], ["O", 0.174, 0.3027, 0.8657], ["O", 0.4068, 0.5301, 0.8518], ["O", 0.8944, 0.516, 0.4757], ["O", 0.9147, 0.9813, 0.7928], ["Si", 0.484, 0.8306, 0.7958], ["O", 0.7017, 0.8739, 0.7274], ["O", 0.8965, 0.8172, 0.3446], ["O", 0.6578, 0.9986, 0.5001], ["In", 0.5628, 0.3958, 0.2907], ["O", 0.4871, 0.9664, 0.7817], ["O", 0.5694, 0.535, 0.3384], ["Si", 0.3132, 0.3739, 0.8338], ["O", 0.105, 0.8107, 0.7373], ["O", 0.7549, 0.3523, 0.6251], ["O", 0.1532, 0.585, 0.4102], ["In", 0.4835, 0.8075, 0.3689], ["In", 0.3006, 0.5218, 0.7357], ["Si", 0.8396, 0.2829, 0.6045], ["Si", 0.0049, 0.6708, 0.6207], ["In", 0.8282, 0.8787, 0.4056], ["O", 0.3443, 0.2929, 0.6384], ["O", 0.1365, 0.0038, 0.8419], ["Si", 0.7897, 0.43, 0.6768], ["O", 0.0463, 0.7863, 0.4096], ["In", 0.7118, 0.6656, 0.5921], ["O", 0.6312, 0.6236, 0.5228], ["O", 0.574, 0.105, 0.6781], ["In", 0.8186, 0.1869, 0.5094], ["O", 0.4301, 0.8498, 0.4349], ["O", 0.8897, 0.6575, 0.5823], ["O", 0.8099, 0.7341, 0.457], ["O", 0.5516, 0.7278, 0.912], ["In", 0.61, 0.919, 0.5721], ["O", 0.4216, 0.7921, 0.2957], ["O", 0.6882, 0.2579, 0.4861], ["O", 0.8131, 0.1408, 0.2667], ["Si", 0.3917, 0.4509, 0.6455], ["In", 0.1723, 0.4767, 0.3559], ["O", 0.4106, 0.4068, 0.4907], ["O", 0.561, 0.2679, 0.7817], ["O", 0.4212, 0.716, 0.755], ["O", 0.2151, 0.5421, 0.5306], ["Si", 0.411, 0.6532, 0.8824], ["O", 0.5651, 0.0954, 0.2382], ["O", 0.961, 0.3179, 0.6433], ["O", 0.7315, 0.8525, 0.6052], ["O", 0.2266, 0.3438, 0.57], ["Si", 0.8349, 0.4291, 0.3484], ["O", 0.4038, 0.7631, 0.8465], ["In", 0.0316, 0.1109, 0.8538], ["Si", 0.6289, 0.5732, 0.7091], ["Si", 0.7393, 0.596, 0.8076], ["O", 0.2733, 0.4902, 0.6559], ["In", 0.4024, 0.5418, 0.535], ["O", 0.926, 0.0582, 0.438], ["O", 0.1183, 0.6386, 0.5987], ["O", 0.7718, 0.3511, 0.3991], ["O", 0.1514, 0.7189, 0.4925], ["O", 0.6398, 0.6011, 0.7662], ["Si", 0.4674, 0.0664, 0.358], ["Si", 0.9758, 0.7327, 0.3563], ["O", 0.5835, 0.028, 0.3443], ["O", 0.89, 0.9704, 0.6731], ["O", 0.0766, 0.2027, 0.7085], ["In", 0.5234, 0.0495, 0.4668], ["In", 0.7286, 0.8381, 0.8786], ["In", 0.6184, 0.1474, 0.7495], ["O", 0.2817, 0.3704, 0.7777], ["O", 0.4529, 0.7421, 0.5457], ["O", 0.0885, 0.709, 0.8261], ["O", 0.7988, 0.1236, 0.7635], ["O", 0.5658, 0.619, 0.4283], ["O", 0.3951, 0.2927, 0.8447], ["O", 0.9654, 0.4243, 0.3308], ["O", 0.8079, 0.3475, 0.721], ["O", 0.6587, 0.4692, 0.8427], ["O", 0.0736, 0.7389, 0.3149], ["In", 0.0386, 0.6091, 0.7573], ["O", 0.1906, 0.4118, 0.2893], ["Si", 0.178, 0.8988, 0.6884], ["O", 0.4546, 0.1576, 0.3135], ["O", 0.2997, 0.9862, 0.2431], ["Si", 0.0221, 0.2155, 0.4252], ["O", 0.3208, 0.9224, 0.3576], ["In", 0.9961, 0.2747, 0.2902], ["O", 0.8522, 0.5769, 0.359], ["O", 0.6772, 0.4716, 0.6887], ["Si", 0.4386, 0.1205, 0.2539], ["O", 0.171, 0.2853, 0.4494], ["O", 0.2784, 0.5919, 0.9174], ["In", 0.0067, 0.8358, 0.8009], ["O", 0.7029, 0.7043, 0.673], ["In", 0.6226, 0.9589, 0.2762], ["O", 0.155, 0.0273, 0.6945], ["O", 0.3458, 0.9777, 0.5089], ["O", 0.9327, 0.359, 0.5561], ["O", 0.091, 0.9325, 0.5107], ["O", 0.7006, 0.5786, 0.2538], ["O", 0.4977, 0.5411, 0.6038], ["O", 0.3881, 0.3603, 0.3986], ["In", 0.0734, 0.5033, 0.4783], ["O", 0.0873, 0.8231, 0.6409], ["O", 0.6748, 0.8364, 0.3583], ["O", 0.0899, 0.1164, 0.6178], ["Si", 0.6596, 0.5999, 0.4678], ["O", 0.3822, 0.5866, 0.371], ["Si", 0.5436, 0.3089, 0.8348], ["Si", 0.3182, 0.2971, 0.4519], ["O", 0.7525, 0.1296, 0.5864], ["Si", 0.7518, 0.3943, 0.4532], ["In", 0.2598, 0.8226, 0.2861], ["O", 0.6567, 0.4618, 0.4539], ["O", 0.3243, 0.9063, 0.6834], ["Si", 0.2349, 0.2188, 0.5943], ["O", 0.8111, 0.7347, 0.8403], ["O", 0.7249, 0.3625, 0.3034], ["In", 0.7519, 0.2723, 0.2399], ["Si", 0.4757, 0.9569, 0.6573], ["O", 0.4939, 0.1409, 0.4085], ["In", 0.2905, 0.7755, 0.5498], ["In", 0.1289, 0.4486, 0.5975], ["O", 0.478, 0.2691, 0.2331], ["O", 0.6516, 0.886, 0.8131], ["In", 0.955, 0.2806, 0.7189], ["O", 0.4675, 0.4993, 0.6984], ["Si", 0.0505, 0.0783, 0.6745], ["O", 0.0411, 0.255, 0.369], ["In", 0.9792, 0.737, 0.4877], ["Si", 0.4732, 0.5196, 0.3845], ["O", 0.9362, 0.5723, 0.6693], ["O", 0.5769, 0.8841, 0.6574], ["Si", 0.2479, 0.046, 0.5108], ["O", 0.5681, 0.219, 0.875], ["O", 0.9543, 0.4111, 0.2305], ["O", 0.4364, 0.9338, 0.5996], ["O", 0.2916, 0.1468, 0.4636], ["O", 0.9594, 0.2954, 0.4566], ["Si", 0.7752, 0.9705, 0.772], ["O", 0.1575, 0.6654, 0.2296], ["Si", 0.7224, 0.867, 0.6678], ["O", 0.2842, 0.1407, 0.5588], ["H", 0.0867, 0.5736, 0.2401], ["H", 0.9864, 0.4001, 0.1993], ["H", 0.1094, 0.6944, 0.2084], ["H", 0.6772, 0.5964, 0.2221], ["H", 0.5299, 0.2102, 0.9066], ["H", 0.2156, 0.4971, 0.9119], ["H", 0.18, 0.7497, 0.8383], ["H", 0.2313, 0.0578, 0.8337]]}, "definitions": "The barrier for holes is the channel's valence edge less the insulator's, and that for electrons is the insulator's conduction edge less the channel's. By our own rule, the glass's valence edge passes over one filled level for every 20 anions, which in oxides usually puts it 0.2 to 0.7 eV under the highest, and with nitrogen can put it further. Its conduction edge passes over up to as many empty levels that are spread over fewer than ten atoms.", "run_times": ["r²SCAN and HSE06 on the channel in our DFT code, 2 runs (3 to 12 atoms): 24 to 45 s each on 16 vCPUs (AMD EPYC, Intel Xeon).", "melt, quench and vibrations of the glass with PET-MAD, 6 runs (121 atoms): 1,505 to 3,036 s each on 4 vCPUs (AMD EPYC, Intel Xeon).", "r²SCAN relaxation of the glass in our DFT code, 6 runs (121 atoms): 483 to 802 s each on 16 vCPUs (AMD EPYC, Intel Xeon).", "levels of the glass in our DFT code, once with HSE06 and twice with dielectric-dependent PBE0, 6 runs (121 atoms): 249 to 633 s each on 16 vCPUs (AMD EPYC, Intel Xeon).", "melt and quench of the film with PET-MAD, 16 runs (155 atoms): 1,065 to 4,003 s each on 4 vCPUs (AMD EPYC, Intel Xeon).", "relaxation of the sheet on the film with PET-MAD and D3, 16 runs (191 atoms): 547 to 1,160 s each on 4 vCPUs (AMD EPYC).", "r²SCAN+rVV10 relaxation of the stack in our DFT code, 16 runs (191 atoms): 89 to 227 s each on 16 vCPUs (AMD EPYC)."]}